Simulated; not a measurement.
{"formula": "AuIn5Te8", "space_group": "C2", "property": "dielectric response", "method": {"name": "r²SCAN perturbation theory for the field, and r²SCAN+rVV10 finite displacements for the vibrations, at 0 K", "program": "dft", "known_error": "In our tests against measurements, in r²SCAN, electronic permittivities over 5, in transition metals' compounds, were typically 16% too high (12 crystals), and static ones under 20 in those compounds were 13% off (10, mostly measured at room temperature)."}, "notes": ["In our tests on crystals that have gaps under 1.5 eV and no Pb or Bi, the electronic permittivity was up to 40% off.", "The indices and the reflectance, at normal incidence, hold well below the gap and above the vibrations, and the polarisability is by Clausius and Mossotti's relation. A single permittivity is a mean over directions, and the single index and the reflectance follow from the mean electronic permittivity. The principal indices are listed lowest first, and the birefringence is their spread.", "Tensors have x along a and y in the plane of a and b, and a Born tensor is that of the atom at its site's listed position, with a row for each direction of the field. An element's sites are numbered in the structure's order.", "The listed frequencies are harmonic, at Γ and transverse, with each degenerate set given once. Stability away from Γ wasn't calculated.", "The static permittivity is for a cell that keeps its shape, so it leaves out any part from a piezoelectric strain.", "The remaining notes are on the crystal's structure and ground state.", "The ground state's two gaps alone don't show whether spin–orbit coupling has inverted the bands.", "Without spin–orbit coupling, a narrow gap in r²SCAN+rVV10 of a compound of Sb, Te, Hg or Tl can be too wide as well as too narrow.", "With spin–orbit coupling a gap in r²SCAN+rVV10 is usually too narrow, unless the bands are inverted, so it needn't be nearer the real one than the gap without."], "caution": "Some of these results are doubtful; see the notes after them.", "values": {"static_permittivity": 13.7, "electronic_permittivity": 10.4, "ionic_permittivity": 3.28, "refractive_index": 3.23, "principal_refractive_indices": [3.194, 3.219, 3.274], "birefringence": 0.079, "reflectance_below_the_gap": 0.278, "electronic_polarisability_Å3_per_formula_unit": 87.9, "static_permittivity_tensor": [[13.9, 0, 0], [0, 13.8, 0], [0, 0, 13.4]], "electronic_permittivity_tensor": [[10.7, 0, 0.1], [0, 10.2, 0], [0.1, 0, 10.4]], "born_charges_e": [{"site": "Au", "mean": 1.37, "tensor": [[1.4, 0, -0.34], [0, 1.35, 0], [0.38, 0, 1.34]]}, {"site": "In1", "mean": 2.79, "tensor": [[2.81, 0, -0.64], [0, 2.8, 0], [0.49, 0, 2.75]]}, {"site": "In2", "mean": 2.82, "tensor": [[2.8, 0, -0.63], [0, 2.81, 0], [0.73, 0, 2.84]]}, {"site": "In3", "mean": 2.75, "tensor": [[2.78, 0, 0.59], [0, 2.56, 0], [-0.65, 0, 2.9]]}, {"site": "In4", "mean": 2.78, "tensor": [[2.64, -0.12, 0.08], [0.05, 3.04, 0.07], [-0.04, -0.07, 2.66]]}, {"site": "Te1", "mean": -1.95, "tensor": [[-1.3, 0.78, -0.05], [0.68, -2.03, -0.14], [-0.01, -0.06, -2.53]]}, {"site": "Te2", "mean": -1.84, "tensor": [[-1.6, 0.45, 0.56], [0.68, -1.83, -0.13], [0.13, -0.44, -2.09]]}, {"site": "Te3", "mean": -1.84, "tensor": [[-2.19, -0.66, 0.17], [-0.29, -1.85, -0.5], [-0.44, -0.26, -1.47]]}, {"site": "Te4", "mean": -2.01, "tensor": [[-2.45, 0, -0.26], [0.05, -2.1, 0.86], [-0.1, 0.92, -1.49]]}], "infrared_active_frequencies_cm-1": [22, 25, 27, 34, 37, 39, 43, 46, 50, 52, 56, 57, 66, 75, 80, 100, 105, 109, 111, 120, 123, 127, 131, 131, 139, 140, 140, 145, 157, 159, 164, 166, 170, 174, 174, 178, 179, 179, 179], "permittivity_that_each_adds": [0.05, 0.01, 0.08, 0.0, 0.02, 0.01, 0.09, 0.08, 0.02, 0.0, 0.0, 0.0, 0.0, 0.2, 0.05, 0.0, 0.08, 0.09, 0.09, 0.08, 0.05, 0.0, 0.0, 0.02, 0.44, 0.08, 0.32, 0.22, 0.2, 0.04, 0.02, 0.25, 0.0, 0.07, 0.1, 0.17, 0.09, 0.23, 0.01], "other_optical_frequencies_cm-1": [], "highest_polar_longitudinal_frequency_cm-1": 188}, "structure": {"cell": {"a": 8.832, "b": 12.441, "c": 8.834, "beta": 90.15}, "sites": [["Au", "2a", 0, 0, 0], ["In", "2a", 0, 0.485, 0], ["In", "2b", 0, 0.0086, 0.5], ["In", "2b", 0, 0.4952, 0.5], ["In", "4c", 0.2367, 0.2466, 0.2431], ["Te", "4c", 0.0194, 0.6331, 0.2474], ["Te", "4c", 0.034, 0.1334, 0.7575], ["Te", "4c", 0.2396, 0.8619, 0.0261], ["Te", "4c", 0.2453, 0.8603, 0.4751]], "relaxed_in": "r²SCAN+rVV10", "starting_structure": "a guess, made by putting other elements into another crystal's structure, and relaxing or resizing it with learned potentials"}, "ground_state": {"method": "r²SCAN+rVV10", "program": "dft", "energy_above_hull_meV_per_atom": 0, "magnetic_order": "none"}, "notes_on_the_results": {"notes": ["The least direct gap is only 0.37 eV in r²SCAN+rVV10, whose gaps are usually too narrow, so the electronic permittivity and the figures that grow with it may be too large. In our tests r²SCAN's ε∞ was 7% above measurement in GaAs, but 29% in Cu₂O, whose band edge has d states.", "Of the 3.28 that the ions add to the mean permittivity, 0.44 comes from the vibration at 139 cm⁻¹ (kinetic energy 61% Te and 39% In) and 0.32 from that at 140 cm⁻¹ (56% Te and 44% In). The lowest vibration that adds 0.1 or more is at 75 cm⁻¹ (58% Te and 42% In), and adds 0.20. The polar vibrations' mean frequency, weighted by what each adds and taken over inverse squares, is 89 cm⁻¹. That leaves out those under 27 cm⁻¹, which together add only 0.06.", "The lowest optical vibration's kinetic energy is 50% Te, 33% In and 17% Au, and the highest one's 61% In and 39% Te.", "Spin–orbit coupling may invert the bands, and these values, which leave it out, could then be far off."]}, "run_times": {"this_property": ["r²SCAN+rVV10 finite-difference Γ-point phonons with their ground state (14 atoms, 72 k-points): 21 min on 16 vCPUs (Intel Xeon).", "r²SCAN DFPT permittivity and Born charges with their ground state (14 atoms, 72 k-points, further k-points of its own for the field's response): 7.0 min on 16 vCPUs (Intel Xeon).", "Together these used 7.4 vCPU-hours."]}}